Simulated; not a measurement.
{"formula": "Cu2SiTe2Se", "space_group": "Cmc2_1", "property": "orbital make-up of the electronic states", "method": {"name": "r²SCAN, with Löwdin's projections of the states", "program": "our DFT code", "known_error": "In our tests on 61 crystals, our DFT code and VASP agreed within 0.05 eV on a centre and 1 point on a share nine times in ten, but another choice of orbitals often changes a share by 10 to 60% of itself, and typically moves a centre by 0.1 eV, or by 0.3 for an early metal's d and 0.7 for a metal's p."}, "notes": ["Our DFT code projects the states on free atoms' orbitals, made orthogonal by Löwdin's method, and our own script averages over energy, so counts and shares are approximate.", "A shell's centre is the mean energy of the middle 80% of its filled states, over all its element's atoms, and its marks are the means around their 10% and 90% points. Its count includes its share of the bonds, so a formally empty shell has one too.", "Energies are from the valence-band top, and states are counted down to −12 eV, or −17 for Si 3p, Te 5s, Te 5p and Se 4p. A shell may have gaps between its marks, so its centre is a mean and needn't be a level. Weight in a distant band can pull a mark far out, and the centre too.", "The shares of the highest filled and the lowest empty state are means over any states that are degenerate with them. Those within 0.3 eV can differ, since a flatter band nearby can outweigh that state.", "The rest of the states lies in shells that aren't named, such as most elements' outer s, or in no orbital, as between the atoms. Most metals' empty p shells aren't projected on, so their neighbours' counts and shares take in part of that weight.", "These states are calculated without spin–orbit coupling, which would split Se 4p and Te 5p.", "The remaining notes are on the crystal's structure and ground state.", "r²SCAN puts Cu's and Ag's filled d levels too high, so such a compound's gap is typically 0.6 to 1.1 eV too narrow, and can close."], "structure": {"cell": {"a": 12.328, "b": 7.022, "c": 6.695}, "sites": [["Cu", "8b", 0.1559, 0.1746, 0], ["Si", "4a", 0, 0.3454, 0.4967], ["Te", "8b", 0.1651, 0.1727, 0.3803], ["Se", "4a", 0, 0.34, 0.8654]], "relaxed_in": "r²SCAN", "starting_structure": "a calculated one from the Alexandria database"}, "values": {"filled_shells": {"Cu 3d": {"electrons_per_atom": 9.8, "centre_eV": -2.39, "lower_mark_eV": -3.7, "upper_mark_eV": -1.3}, "Si 3p": {"electrons_per_atom": 2.4, "centre_eV": null, "lower_mark_eV": null, "upper_mark_eV": -1.8}, "Te 5s": {"electrons_per_atom": 1.8, "centre_eV": -11.82, "lower_mark_eV": -12.7, "upper_mark_eV": -6.5}, "Te 5p": {"electrons_per_atom": 4.5, "centre_eV": -3.37, "lower_mark_eV": -5.9, "upper_mark_eV": -0.8}, "Se 4p": {"electrons_per_atom": 4.5, "centre_eV": -4.76, "lower_mark_eV": -7.5, "upper_mark_eV": -1.6}}, "shares_within_0.3_eV_of_the_valence_band_top_percent": {"Te 5p": 51, "Cu 3d": 32, "Se 4p": 9, "Si 3p": 2, "Te 5s": 1, "the rest": 5}, "shares_within_0.3_eV_of_the_conduction_band_bottom_percent": {"Te 5p": 23, "Si 3p": 19, "Se 4p": 17, "Cu 3d": 6, "Te 5s": 1, "the rest": 33}, "shares_of_the_highest_filled_state_percent": {"Te 5p": 59, "Cu 3d": 31, "Se 4p": 5, "Si 3p": 1, "Te 5s": 1, "the rest": 3}, "shares_of_the_lowest_empty_state_percent": {"Te 5p": 23, "Si 3p": 18, "Se 4p": 16, "Cu 3d": 7, "Te 5s": 1, "the rest": 35}}, "ground_state": {"method": "r²SCAN", "program": "our DFT code", "energy_above_hull_meV_per_atom": 65, "magnetic_order": "none"}, "notes_on_the_results": {"notes": ["Part of Si 3p lies far down, among the s bands, which pull its lower mark down to −13.2 eV, and can pull its centre too, which comes out at −5.86 eV, so neither is given as a value."]}, "run_times": {"this_property": ["Our DFT code, r²SCAN single point with density of states (12 atoms, 5×5×5 k-mesh, 9×9×9 k-mesh for the density of states): 44 s on 16 vCPUs (AMD EPYC)."]}}